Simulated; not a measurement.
{"title": "HBr splitting its H–Br bond, from starts over InBr and P, on bare InP(110) (after 1 HBr)", "sort": "a cation's further halogenation", "process": "chemical etching, by neutral molecules or atoms in a vacuum, with no ions, light or solvent", "equation": "*InBr + *P + HBr(g) → *InBr–Br + *P–H", "notation": "A star marks an atom that is bound to the rest of the solid, a dot a dangling bond, and (g) one molecule or atom in the gas. A cation is written with every halogen that touches it, shared ones included, and without its other anions, so that isn't its valence.", "surface": "bare InP(110). The surface had already been through *In + *P + HBr(g) → *In–Br + *P–H. Each earlier step gave the lowest such product that a search found, whatever its barrier.", "molecules": ["HBr, hydrogen bromide"], "series": [{"series": "A molecule parts over two of the surface's atoms (the etchant: HBr; the proton's relay: none; the earlier steps: 1 × HBr on one cation; the atoms to which its halves are drawn: a cation and P)", "what_changes": "the surface and its site", "here": "bare InP(110); In and P"}, {"series": "A molecule parts over two of the surface's atoms (the etchant: HBr; the proton's relay: none; the surface: bare InP(110); the atoms to which its halves are drawn: In and P; the earlier steps' gas: HBr)", "what_changes": "the number of earlier steps on that atom", "here": "1"}, {"series": "A molecule parts over two of the surface's atoms (the etchant: HX; the proton's relay: none; the surface: bare InP(110); the earlier steps: 1 × HX on one In; the atoms to which its halves are drawn: In and P)", "what_changes": "the halogen X", "here": "Br"}], "method": {"slab": "The slab was cut from the bulk crystal, with 5 atomic layers and a bare, relaxed back. The lowest 2 are held. For this record DFT relaxed all but the 24 held atoms of the slab's 62 (In₃₀P₃₀HBr), in a periodic cell of 12.49 by 11.77 Å at 90° (1.47 nm²) that is 27.5 Å high.", "dft": "Plane-wave PAW DFT, with a cutoff of 510 eV (around which the plane waves fade out), a 2×2 mesh of k-points shifted from Γ by 0.5 and 0.5 of a step, Gaussian smearing of 0.01 eV and a dipole correction. Each gas is one molecule in a box, at the same cutoff. Structures were converged on r²SCAN+rVV10's own forces, to 0.03 eV/Å unless a doubt says otherwise, by our optimiser, in which a learned potential only chooses the next point. Each energy is then a single point with a search for lower electronic states, magnetic ones included. The values in HSE06-D3(BJ), rev-vdW-DF2, RPBE and ωB97M-V are such single points on r²SCAN+rVV10's structures, and not those methods' own minima or saddles. RPBE has no dispersion term, so can put a state that dispersion binds, as it does a large adsorbed molecule, far too high.", "search": "Paths were searched with the potential PET-MAD (PET-MAD-S 1.6, learned from r²SCAN without spin), with D3(BJ) added. From 4 choices of reacting atoms it relaxed 101 poses with the bonds half made, tried to climb from 15 of them to saddles, and drove the bonds from 10 other starts, and found 10 paths, repeats included. The choices were of these sorts: over two bonded atoms; over two atoms that aren't bonded. 3 of the lowest paths were then tried in DFT. The record gives one that runs downhill from the gas if there is one, and otherwise the lowest, preferring those without side reactions. A lower path, or another reaction altogether, may exist. Any barrier between the gas and the path's start wasn't searched for in DFT. Beside those counts, a second search from 26 new starts, with another learned potential, offered DFT no further path.", "warnings": "The optimiser's points go through the program's interface for dynamics, which can warn of a trajectory's energy whenever the search jumps to an unrelated structure. A real change of electronic state at a given structure shows against its single point, and is then listed as a doubt."}, "known_errors": ["This sort of step hasn't been checked against measurements. Where 17 saddles from the same search were set against experiments, mostly for small molecules on silicon and metals, r²SCAN+rVV10's energy from the gas was off by 0.38 eV on average (70% of their mean size), and too low in 16.", "In a random 44 steps with a whole barrier, a harder search from another seed moved that by a mean 0.04 eV (3%), and lowered no highest saddle by over 0.05 eV, but in two it found only a barrier 0.3 or 0.5 eV (5 or 48%) higher. Of eight with a partial or stray path, it lowered one by 1.05 eV (75% of those barriers' mean). Of 11 with no barrier, it gave a saddle in one. ", "Energies are electronic ones, extrapolated to no smearing, with no zero-point, thermal or entropy terms and no spin–orbit coupling. They hold for this slab and coverage, and the slab's size wasn't varied for this case.", "A surface that earlier steps prepared may not be in its lowest form. "], "doubts": ["Some of these results are doubtful; see the notes after them."], "reacting_bonds": {"mechanism_searched": "The molecule's Br goes to In. Its H is drawn towards P, but may end elsewhere.", "site_and_mechanism": "over two bonded atoms", "bonds_to_form": ["In49–Br63"], "bonds_to_break": ["Br63–H64"], "pairs_that_the_search_drew_together": ["P59–H64"], "bonds_free_to_break_or_stay": ["In49–P59"]}, "outcome": "No saddle was found, and the barrier is unknown. At the path's start the gas has already split, but with Br63 on In50. The atoms were dragged into the named bonding, with that on In49, and fell out of it when they were let go.", "values": [{"quantity": "barrier", "definition": "No saddle was found, in r²SCAN+rVV10. The other methods didn't test that.", "eV": null}], "states": {"about": "All of these are r²SCAN+rVV10's, unless a key names another method. An atom's number is its place in the cell, and a bonded neighbour is any atom within about 1.3 times the sum of the covalent radii, which at a saddle can be a mere contact. Energies count from the surface before the step, with any arriving gas far away. Stiff vibrations are the harmonic ones above 1300 cm⁻¹, of the atoms around the reacting bonds alone. A slab's gap and edges are those of the whole thin slab at its k-points, surface states and underside included, so they aren't the material's own. Those points omit Γ, so they can overstate even the slab's gap, and serve only to compare states. Where a molecule has no bound empty level, its LUMO is a state of its box. The dipole is the whole cell's, and is positive where its positive end is on top.", "in_order": [{"state": "the surface before the step", "is": "a minimum", "lengths_Å": {"In49–P59": 2.52}, "stiff_vibrations_per_cm": [2399], "bonded_neighbours_Å": {"In49": "Br61 2.52, P59 2.52, P43 2.55, P55 2.63", "P59": "In53 2.49, In49 2.52, In38 2.54"}, "bader_charges_e": {"In49": 1.08, "P59": -0.81}, "gap_eV": {"r²SCAN+rVV10": 1.88, "HSE06-D3(BJ)": 2.28}, "band_edges_from_the_vacuum_eV": {"r²SCAN+rVV10": {"highest_filled": -5.92, "lowest_empty": -4.04}, "HSE06-D3(BJ)": {"highest_filled": -6.14, "lowest_empty": -3.87}}, "dipole_e_Å": -0.23}, {"state": "the arriving gas", "is": "a molecule of HBr", "lengths_Å": {"Br63–H64": 1.42}, "stiff_vibrations_per_cm": [2637], "bonded_neighbours_Å": {"Br63": "H64 1.42", "H64": "Br63 1.42"}, "bader_charges_e": {"Br63": -0.13, "H64": 0.13}, "homo_lumo_gap_eV": {"r²SCAN+rVV10": 6.8, "HSE06-D3(BJ)": 7.31}}, {"state": "the path's start", "is": "a minimum", "energy_eV": -1.75, "lengths_Å": {"In49–Br63": 4.61, "Br63–H64": 3.04, "P59–H64": 1.41, "In49–P59": 2.57}, "stiff_vibrations_per_cm": [2418, 2419], "bonded_neighbours_Å": {"In49": "Br61 2.49, P43 2.53, P59 2.57, P55 2.57", "P59": "H64 1.41, In53 2.53, In49 2.57, In38 2.58", "Br63": "In50 2.57", "H64": "P59 1.41"}, "bader_charges_e": {"In49": 1.14, "P59": -0.14, "Br63": -0.62, "H64": -0.45, "sum over the atoms from the gas": -1.07}, "gap_eV": {"r²SCAN+rVV10": 1.85, "HSE06-D3(BJ)": 2.26}, "dipole_e_Å": -0.42, "other_bonds_since_the_reactants": "In50–Br63 formed"}, {"state": "the path's end", "is": "no minimum, but the point to which the atoms were dragged", "energy_eV": -1.18, "lengths_Å": {"In49–Br63": 3.17, "Br63–H64": 2.88, "P59–H64": 1.41, "In49–P59": 2.53}, "other_bonds_since_the_reactants": "In50–Br63 formed"}]}, "structures": {"about": "Positions in Å of the reacting groups and the atoms that hold them, with the vacuum along +z. The minima and saddles are r²SCAN+rVV10's. The slab is periodic in its plane, so two bonded atoms may be printed a cell apart.", "the path's start": "In38 2.14 3.03 12.41; P43 4.16 -1.48 12.49; In49 4.16 -0.08 14.60; In50 4.16 6.09 14.55; In53 -0.17 0.28 14.11; P55 6.25 1.40 14.42; P59 2.07 1.40 14.42; Br61 4.16 -1.28 16.77; Br63 4.17 4.21 16.30; H64 1.97 2.23 15.56"}, "notes_on_the_results": {"doubts": ["The path's start is a minimum at -1.75 eV in r²SCAN+rVV10, in which Br63–H64 parted already. No saddle was located for that, and the path covers only the way on from there.", "One of the potential's lowest adsorbed complexes reacted as DFT relaxed it, by this step or another, so there may be a way with no barrier."]}, "run_times": ["search for the lowest product with the learned potential PET-MAD and D3(BJ), 2 runs (62 to 64 atoms): 102 to 175 s each on 16 vCPUs (AMD EPYC).", "r²SCAN+rVV10 relaxation, with the learned potential PET-MAD choosing the steps, 7 runs (60 to 64 atoms): 28 to 189 s each on 16 vCPUs (AMD EPYC, Intel Xeon).", "r²SCAN+rVV10 single point, with a search for lower electronic states, 9 runs (60 to 64 atoms): 65 to 233 s each on 16 vCPUs (AMD EPYC, Intel Xeon).", "r²SCAN+rVV10 relaxation of a molecule in the DFT code, with the learned potential PET-MAD choosing the steps (2 atoms): 11 s on 8 vCPUs (AMD EPYC).", "r²SCAN+rVV10 single point of a molecule in the DFT code, with a search for lower electronic states (2 atoms): 13 s on 8 vCPUs (AMD EPYC).", "relaxations with the learned potential PET-MAD and D3(BJ) (62 atoms): 55 s on 8 vCPUs (Intel Xeon).", "search for the step's paths with the learned potential PET-MAD and D3(BJ) (64 atoms): 778 s on 16 vCPUs (AMD EPYC).", "starts for a second search with the learned potential PET-MAD and D3(BJ) (64 atoms): 99 s on 8 vCPUs (Intel Xeon).", "searches for saddles and their ends with a learned potential, and not DFT (64 atoms): 47 s on one shared H100.", "r²SCAN+rVV10 search for saddles and their ends in the DFT code, with the learned potential PET-MAD choosing the steps (64 atoms): 4,353 s on 16 vCPUs (AMD EPYC).", "rev-vdW-DF2 single point of a molecule in the DFT code, with a search for lower electronic states (2 atoms): 11 s on 8 vCPUs (AMD EPYC).", "RPBE single point of a molecule in the DFT code, with a search for lower electronic states (2 atoms): 6 s on 8 vCPUs (AMD EPYC).", "HSE06-D3(BJ) single point of a molecule in the DFT code, with a search for lower electronic states (2 atoms): 15 s on 8 vCPUs (AMD EPYC).", "ωB97M-V single point of a molecule in the DFT code, with a search for lower electronic states (2 atoms): 37 s on 8 vCPUs (AMD EPYC).", "rev-vdW-DF2 single point, with a search for lower electronic states, 2 runs (62 to 64 atoms): 60 to 132 s each on 16 vCPUs (AMD EPYC, AMD EPYC 9755).", "RPBE single point, with a search for lower electronic states, 2 runs (62 to 64 atoms): 57 to 59 s each on 16 vCPUs (AMD EPYC).", "HSE06-D3(BJ) single point, with a search for lower electronic states, 2 runs (62 to 64 atoms): 19 to 21 s each on one H100.", "ωB97M-V single point, with a search for lower electronic states, 2 runs (62 to 64 atoms): 59 to 60 s each on one H100.", "r²SCAN+rVV10 force constants by finite differences in the DFT code (2 atoms): 19 s on 8 vCPUs (AMD EPYC).", "r²SCAN+rVV10 force constants by finite differences in the DFT code, 2 runs (62 to 64 atoms): 746 to 1,222 s each on 16 vCPUs (AMD EPYC, Intel Xeon)."]}